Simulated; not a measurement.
{"formula": "Sr6N2Te3", "space_group": "I4/mmm", "property": "electric field gradients and quadrupole couplings", "method": {"name": "r²SCAN+rVV10", "program": "dft", "known_error": "In our tests on 74 crystals, 83 quadrupole couplings of various elements lay typically 10% from the measured ones, and within 25% four times in five, though small ones can be far off."}, "notes": ["The gradients are for atoms at rest. Vzz is the tensor's principal value of largest size. A coupling is the size of eQVzz/h, for the isotope's tabulated quadrupole moment Q (Stone, IAEA, INDC(NDS)-0833, 2021). A site's number counts its element's sites in the structure's order.", "Spin–orbit coupling is left out, which can move the gradients at and beside Te. In our tests it moved some heavy elements' by next to nothing, and Bi's in Bi₂Se₃ by over half.", "The remaining notes are on the crystal's structure and ground state.", "Without spin–orbit coupling, a narrow gap in r²SCAN+rVV10 of a compound of Sb, Te, Hg or Tl can be too wide as well as too narrow."], "caution": "The crystal's structure or ground state is in some doubt; see the notes after the results.", "values": {"sites": {"Sr1": {"Vzz_1e21_V_per_m2": -13.2, "asymmetry": 0.0, "isotope": "87Sr", "quadrupole_coupling_size_MHz": 97.4, "highest_NQR_line_MHz": 16.2}, "Sr2": {"Vzz_1e21_V_per_m2": -19.4, "asymmetry": 0.27, "isotope": "87Sr", "quadrupole_coupling_size_MHz": 143, "highest_NQR_line_MHz": 23.7}, "N": {"Vzz_1e21_V_per_m2": -0.077, "asymmetry": 0.0, "Vzz_axis": "along c (towards a neighbouring Sr)", "isotope": "14N", "quadrupole_coupling_size_MHz": 0.038, "highest_NQR_line_MHz": 0.029}, "Te1": {"Vzz_1e21_V_per_m2": 8.14, "asymmetry": 0.0}, "Te2": {"Vzz_1e21_V_per_m2": 0.6, "asymmetry": 0.0}}}, "structure": {"cell": {"a": 5.017, "c": 26.652}, "sites": [["Sr", "4e", 0, 0, 0.3079], ["Sr", "8g", 0, 0.5, 0.0852], ["N", "4e", 0, 0, 0.3957], ["Te", "2a", 0, 0, 0], ["Te", "4e", 0, 0, 0.179]], "relaxed_in": "r²SCAN+rVV10", "starting_structure": "a calculated one from the Alexandria database"}, "ground_state": {"method": "r²SCAN+rVV10", "program": "dft", "energy_above_hull_meV_per_atom": 70, "magnetic_order": "none"}, "notes_on_the_results": {"notes": ["By Löwdin's projections, N's p orbital along the axis of Vzz holds 1.42 electrons, and the two across it 1.41 each on average. These counts move charge from anions to cations, so they compare only between sites with like neighbours, and to about 0.03 electron. In our tests an imbalance of under 0.2 electron followed the gradient poorly.", "The remaining notes are on the crystal's structure and ground state.", "The crystal lies 70 meV per atom above another structure of this formula, one built by analogy with a form of Ca₆N₂Te₃, in space group R-3c."]}, "run_times": {"this_property": ["r²SCAN+rVV10 single point with electric field gradients (11 atoms, 128 k-points): 20 s on 4 vCPUs (AMD EPYC).", "r²SCAN+rVV10 single point (11 atoms, 128 k-points): 28 s on 4 vCPUs (AMD EPYC).", "Together these used 3.2 vCPU-minutes."]}}